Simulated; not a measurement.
{"formula": "Pa2Os3Si", "space_group": "R-3m", "property": "band gap", "method": {"name": "HSE06, without phonons or spin–orbit coupling", "program": "dft", "known_error": "In our tests HSE06 closed several narrow gaps, of up to 0.3 eV, and an optical one of 0.75 eV. A zero can also be false where the real crystal has a lower symmetry."}, "notes": ["The remaining notes are on the crystal's structure and ground state.", "Few compounds of Pa have been made, so a missing competing phase is likelier than usual.", "DFT can miss strong correlation in the 5f bands of protactinium, so the real states at the Fermi level may be quite different."], "structure": {"cell": {"a": 5.601, "c": 11.507}, "sites": [["Pa", "6c", 0, 0, 0.3756], ["Os", "9d", 0.5, 0, 0.5], ["Si", "3a", 0, 0, 0]], "relaxed_in": "r²SCAN", "starting_structure": "a calculated one from the Alexandria database"}, "values": {"band_gap_eV": 0.0, "band_gap_with_spin_orbit_eV": null}, "ground_state": {"method": "r²SCAN", "program": "dft", "energy_above_hull_meV_per_atom": 22, "band_gap_eV": 0.0, "band_gap_with_spin_orbit_eV": 0.0, "magnetic_order": "none"}, "notes_on_the_results": {"notes": ["HSE06 with spin–orbit coupling wasn't run, since so plain a metal would have no gap with it either."]}, "run_times": {"this_property": ["HSE06 single point with band energies (6 atoms, 175 k-points, bands at 12 k-points): 2.7 min on 16 vCPUs (Intel Xeon)."]}}